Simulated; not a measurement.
{"formula": "CrSnF4", "space_group": "C2/c", "property": "magnetocrystalline anisotropy and orbital moments", "method": {"name": "r²SCAN with spin–orbit coupling, in the projected form, by second variation", "program": "dft", "known_error": "Our tests hardly cover such a crystal, and so don't give its error. r²SCAN has no unique form for spins that can tilt. On 60 random magnets with small cells, in the DFT code but with older PAW data and coarser k-meshes, the spin–orbit part in its multicollinear form, which we trust less, differed from the projected form's by a median of 21%, and had the other sign for 6. In the projected form, second variation came within 10% of self-consistent runs for 56 of the 58 of those that had both."}, "notes": ["The anisotropy field is 2K/M, the magnetic hardness is √(K/μ₀M²), and the bound on the energy product is for a coercivity as large as that field.", "None of the insulators with first-row d³ or high-spin d⁵ ions that we set against measurement had a measured anisotropy over 0.3 meV per magnetic atom. Where the calculated one was larger, PBE and r²SCAN have differed by as much as a factor of two or three.", "The anisotropy is for 0 K, and includes the dipolar energy. We haven't tested the orbital moments against measurements.", "The remaining notes are on the crystal's structure and ground state.", "In our tests on five chlorides and bromides, the gap in r²SCAN with a U was up to 1.5 eV too narrow. We have tested no fluoride, whose gap may be several eV too narrow.", "r²SCAN+U can choose the wrong magnetic order, or give one to a crystal that really has none."], "caution": "Some of these results are doubtful; see the notes after them.", "structure": {"cell": {"a": 7.226, "b": 11.139, "c": 5.524, "beta": 127.89}, "sites": [["Cr", "4e", 0, 0.1029, 0.25], ["Sn", "4e", 0, 0.6322, 0.25], ["F", "8f", 0.157, 0.225, 0.1655], ["F", "8f", 0.2161, 0.0164, 0.7675]], "relaxed_in": "r²SCAN+U (U = 1 eV on Cr)", "starting_structure": "a calculated one from the Alexandria database"}, "values": {"anisotropy_constant_MJ_per_m3": 0.76, "anisotropy_energy_meV_per_magnetic_atom": 0.42, "easy_axis": "[0.53 0 1]", "direction_is_clear_of_the_known_error": null, "anisotropy_field_T": 3.6, "magnetic_hardness_parameter": 1.84, "bound_on_the_energy_product_kJ_per_m3": 56, "spin_magnetisation_T": 0.53, "orbital_moments_μB": {"spins along [0.53 0 1]": {"Cr": -0.035}, "spins along [1 0 −0.17]": {"Cr": -0.012}}}, "ground_state": {"method": "r²SCAN+U", "program": "dft", "energy_above_hull_meV_per_atom": 159, "magnetic_order": "ferromagnetic"}, "notes_on_the_results": {"notes": ["These values may be far off, even in sign, since it is an insulator whose Cr has 4 of one spin's d orbitals, and none of the other's, over 80% full.", "Spin–orbit coupling is added to the collinear state by second variation. In r²SCAN the spin moments within atomic spheres are Cr 3.11 μB. This calculation leaves out the U, so its moments and gap differ from the ground state's. Without spin–orbit coupling, and on a rough k-mesh, the gap is about 1.3 eV.", "The easiest direction comes out as [0.53 0 1]. Spins along [1 0 −0.17] cost 0.42 meV per magnetic atom more, and along b, the hardest, 0.43. The barrier between the first two is K = 0.76 MJ/m³.", "In meV per magnetic atom, the energy along [1 0 −0.17] less that along [0.53 0 1] is made of +0.42 from spin–orbit coupling in second variation and +0.00 from the dipolar fields between the atoms (without a sample's shape). Half the change in each element's spin–orbit energy is Cr +0.43, Sn −0.01, F −0.01. That splits what two elements cause together equally between them, and would add up to the first part if second order were exact.", "Orbital moments are means over a site's atoms, projected on orthogonalised (Löwdin) atomic orbitals, in second variation, and positive where parallel to the atom's spin.", "The dipolar part is summed over the spin density of the run without spin–orbit coupling. It leaves out each atom's field on itself, taking an atom to be all the points that lie nearest to it. With touching spheres as the atoms, it would be +0.03 meV per magnetic atom, in place of +0.00.", "In its projected form, r²SCAN sees the spin density only along the direction that is being tested, so a tilt of the spins away from that direction has no exchange field.", "The finest k-mesh has 384 points, with a smearing of 0.05 eV. The directions are compared by their free energies at that smearing. The PAW data and the cutoff, of 627 eV, are the defaults of the DFT code.", "The remaining notes are on the crystal's structure and ground state.", "Another structure of this formula, one from Alexandria in space group C2/c too but with its atoms arranged differently, lies 76 meV per atom below the crystal."]}, "run_times": {"this_property": ["r²SCAN single point (12 atoms, 48 k-points, spin-polarised): 13 s on 4 vCPUs (Intel Xeon).", "NumPy and SciPy, dipolar sum over the spin density: 9 s on 4 vCPUs (Intel Xeon).", "r²SCAN single point with force-theorem magnetic anisotropy, continued from the converged state, 2 runs (12 atoms, 48 k-points, spin-polarised): 40 s and 2.0 min (384-point k-mesh for the non-self-consistent bands) on 4 vCPUs (Intel Xeon).", "Together these used 12 vCPU-minutes."]}}